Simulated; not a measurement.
{"formula": "LaVO3", "space_group": "Imma", "property": "refractive index and optical absorption", "method": {"name": "r²SCAN+U by independent particles, moved to HSE06's gap, without excitons, local fields, phonons or spin–orbit coupling", "program": "dft", "known_error": "We have no test on magnets, and in our tests on 54 other crystals with direct gaps over 1.2 eV, it missed the refractive index measured below the gap by 3% on average."}, "notes": ["The onsets share the error of HSE06's gap. In our tests on seven magnetic oxides of Ti or V, HSE06's gap was 0.9 to 2.2 eV wider than the measured one.", "The remaining notes are on the crystal's structure and ground state.", "In our tests on oxides, the gap in r²SCAN with a U missed measured ones by 0.5 eV on average, and was about as often too wide as too narrow.", "r²SCAN+U can choose the wrong magnetic order, or give one to a crystal that really has none.", "With a U, an order of the d orbitals can distort a crystal far more than it really does."], "caution": "Some of these results are doubtful; see the notes after them.", "structure": {"cell": {"a": 5.458, "b": 7.947, "c": 5.582}, "sites": [["La", "4e", 0, 0.25, 0.4954], ["V", "4a", 0, 0, 0], ["O", "4e", 0, 0.25, 0.9188], ["O", "8g", 0.25, 0.0452, 0.25]], "relaxed_in": "r²SCAN+U (U = 1 eV on V)", "starting_structure": "a calculated one from the Open Quantum Materials Database"}, "values": {"refractive_index_at_long_wavelengths": 2.3, "electronic_permittivity": 5.29, "refractive_index_at_589_nm": 2.47, "refractive_index_at_589_nm_by_polarisation": {"along a": 2.54, "along b": 2.2, "along c": 2.64}, "birefringence_at_long_wavelengths": 0.251, "birefringence_at_589_nm": 0.432, "abbe_number": null, "onset_of_direct_absorption_at_1_per_μm_eV": 2.73, "onset_above_band_gap_eV": 0.02, "onset_of_direct_absorption_at_10_per_μm_eV": 2.8, "direct_absorption_at_589_nm_per_μm": 0, "efficiency_of_an_ideal_solar_cell_0.5_μm_thick_by_direct_absorption_percent": 7.8}, "ground_state": {"method": "r²SCAN+U", "program": "dft", "energy_above_hull_meV_per_atom": 0, "magnetic_order": "antiferromagnetic"}, "notes_on_the_results": {"notes": ["Every transition is moved up by 1.48 eV, which makes the least direct gap 2.72 eV, as in HSE06. That is also its band gap, to within 0.02 eV.", "The transition across r²SCAN+U's least direct gap is weak: its Kane energy 2|p|²/m is 0.03 eV, as a mean over polarisations (0.09 along a, 0.00 along b and 0.00 along c). No transition at that point up to 3.0 eV higher has a mean Kane energy of 1 eV. But absorption is strong just above that gap, so the transition across the least direct gap doesn't describe the edge.", "Some polarisation reaches 1 per μm at 2.72 eV, but from 3.73 to 3.96 eV none does, and only at 3.99 eV do they all. By axis, it is first reached at 2.72 eV along a, 3.97 eV along b and 2.75 eV along c. In between, the strongest absorption falls back to 0.43 per μm, at 3.83 eV.", "Up to 10 eV, the mean ε₂, smoothed, has peaks of 5.8 at 3.0 eV, 1.9 at 4.9 eV, 2.2 at 5.9 eV and 6.1 at 7.8 eV.", "The mean index rises by 0.2733 from 656 to 486 nm, for an Abbe number of 5.4, which doesn't count, since the crystal absorbs at or near those wavelengths.", "Sunlight (AM1.5G) offers 4.0 mA/cm² above the band gap of 2.70 eV, of which a film 500 nm thick on a mirror, with no reflection at its front, absorbs 3.5. With only the radiative loss of a perfect absorber with that gap, a film's efficiency would be 7.8%. That is as uncertain as the absorption near the edge.", "The shift exceeds the gap that it corrects, so the strength of the absorption near the edge is uncertain. Where that absorption is strong, the index is uncertain too, even at long wavelengths. In a magnet one shift for all transitions is crude, and those within an ion's own shell, which colour many such crystals, are missing. r²SCAN+U misplaces the f levels of La, so the transitions from or to them are unreliable.", "A weaker band lies below the main absorption, and the onset at 1 per μm may be either's.", "The remaining notes are on the crystal's structure and ground state.", "The crystal's relaxation began in space group R-3c with 10 atoms in the primitive cell, and didn't keep that symmetry.", "The lowest calculated mixture of competing phases rests on the fitted energy of V, with which that metal's compounds are usually off by 0.1 eV for each of its atoms, and seldom by over 0.3. Alloys and other metal-rich compounds of V are left out in r²SCAN+U, and one of them might lower the mixture."]}, "run_times": {"this_property": ["HSE06 single point with band energies (20 atoms, 32 k-points, bands at 4 k-points, spin-polarised): 46 s on 16 vCPUs (AMD EPYC).", "r²SCAN+U single point with independent-particle optics, 2 runs (20 atoms, 150 k-points, spin-polarised): 30 s (1 k-point for the optics, 94 empty bands) and 11 min (123 empty bands) on 16 vCPUs (AMD EPYC).", "Together these used 3.3 vCPU-hours."]}}